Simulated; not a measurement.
{"step": "HCHO* → CH2* + O*", "face": "Ni₂Al₃(10-11)", "about": "Part of a network of reactions for the thermal atomic layer deposition of Ni2Al3 on itself. The slab was cut from the crystal at rev-vdW-DF2's lattice (a = 4.023, c = 4.895 Å), and is 8.5 Å thick, with its lowest 56% of atoms held and Al outermost. In rev-vdW-DF2 it had the lowest surface energy of 27 endings of 9 low-index faces that aren't polar, each in its smallest cell, at chemical potentials midway between those of the film's equilibria with its two neighbouring solids. In rev-vdW-DF2's tests of this slab with Cl, CO and an adatom, a finer k-mesh than the energies' moved an energy of adsorption by up to 0.01 eV (0.9%), a wider cell (where the site was the same) by 0.01 eV (0.9%), and more held layers by 0.04 eV (2.9%), where the percentages are of those energies' mean size.", "method": "Plane-wave PAW DFT in our DFT code. rev-vdW-DF2 made the structures and vibrations, from starts that learned potentials proposed, and r²SCAN+rVV10, optB88-vdW and RPBE are single points on those structures. optB88-vdW is close kin to rev-vdW-DF2, so their agreement shows little, and RPBE has no dispersion, so it binds large fragments too weakly. A star marks what is adsorbed. Each fragment is alone in its cell on a clean face, where a film that grows is crowded and rough. Energies are electronic, with no zero-point energy unless they say so. The slab is Al60Ni30, with its lowest 50 atoms held, in a cell of 1.21 nm² by 25 Å, with a dipole correction. Its k-mesh is 2×2 shifted for structures and 3×3 for energies, which are extrapolated from a Gaussian smearing of 0.2 eV. Each energy had a search for lower electronic states. rev-vdW-DF2's also tested for a magnet, and the other methods have spin only where it found one. Wavenumbers are with the slab held still, so by the reduced mass the stretch of a bond to one of its atoms is too low, by up to about half where that atom is much the lighter. Reactants and products are each at their lowest found, and apart, from runs that aren't among those timed here. Free molecules and solids were relaxed in rev-vdW-DF2 too, in cells and meshes of their own, and each method has one cutoff for them and the slab. Atoms count as bonded within 1.22 times the sum of their covalent radii plus 0.1 Å, and hollows of different stacking aren't told apart.", "search": "The learned potential PET-MAD began 18 scans and 40 guesses with the bonds half made, and refined the lowest, which it also tried at 24 other places. Another learned potential climbed from 32 copies of the lowest tops. DFT tried 4 of the lowest paths, and a lower one may exist. Moves between sites and conformers are taken to be faster than the step. One calculator jumped between all these structures, which is the likely cause of any warning on its trajectory's energy.", "known_errors": ["Against 15 barriers of small molecules on Ru, Rh, Ir and NiAl, derived from measurements (three are those of functionals that match molecular beams, one of them RPBE), the mean absolute error was 0.41 eV (46% of the mean size) in rev-vdW-DF2, 0.50 (55%) in r²SCAN+rVV10, 0.35 (39%) in optB88-vdW and 0.16 (18%) in RPBE. On average rev-vdW-DF2 put the 7 from the gas 0.56 eV (77%) too low, the 5 splittings on the surface 0.29 eV (31%) too low and the 3 recombinations 0.28 eV (22%) too high. In rev-vdW-DF2, 29 differences between them of over 0.2 eV (0.87 on average) were 58% off, and 86% had the right sign. So rev-vdW-DF2 missed our pass mark (0.2 eV and 25%, with differences under 50% off and 85% right in sign). RPBE met it. Trends between faces are barely tested. No measured case had a halogen, a precursor or a large ligand, or was on Mo or a silicide.", "A random 162 steps were searched again on PET-MAD alone, about three times as hard and from another seed. In rev-vdW-DF2 its top was over 0.1 eV lower (about 14% of a typical barrier) in 24, and that much higher in 11. Only 10 of the lower ones were converged saddles that lead to the products, and those were at most 0.5 eV lower.", "As a test of the program alone, VASP made r²SCAN+rVV10 single points on the same structures for 1099 steps of smaller fragments without spin. Its barriers differed from our DFT code's by a mean 0.004 eV (0.6% of their mean size), and by at most 0.03."], "outcome": "The top is a saddle that was converged on DFT's forces, with a negative curvature along its mode. DFT relaxations from its two sides gave the structures before and after it. Those could stop at 0.05 eV/Å, so either may be a shelf and no true minimum.", "top_above_the_reactants_eV": {"rev-vdW-DF2": 0.85, "r²SCAN+rVV10": 0.89, "optB88-vdW": 0.78, "RPBE": 0.97, "range": "0.19 eV, 22% of their mean size (0.11 eV without RPBE)"}, "top_above_the_free_molecule_eV": {"rev-vdW-DF2": -1.76, "r²SCAN+rVV10": -1.89, "optB88-vdW": -1.91, "RPBE": -1.05, "range": "0.86 eV, 52% of their mean size (0.15 eV without RPBE)", "signs": "agree"}, "reaction_energy_eV": {"rev-vdW-DF2": -1.68, "r²SCAN+rVV10": -1.8, "optB88-vdW": -1.75, "RPBE": -1.65, "range": "0.15 eV, 9% of their mean size (0.12 eV without RPBE)", "signs": "agree"}, "rates": {"about": "By transition-state theory, at kT/h over the highest in free energy of the top and the two sides, with no tunnelling, diffusion or count of equivalent paths. Where two fragments meet, a constant is per site, and is to be multiplied by both coverages. The adsorbate's atoms vibrate harmonically on a rigid slab, with imaginary modes and those under 50 cm⁻¹ raised to that, which understates the entropy of what is loosely bound.", "°C": [200, 300, 400], "forward": {"rev-vdW-DF2_zero_point_change_to_the_top_eV": -0.09, "rev-vdW-DF2_prefactor_over_the_top_at_300_°C_per_s": "1.8e+13", "log10_rate_constant_per_s": {"rev-vdW-DF2": [5.1, 6.6, 7.7], "r²SCAN+rVV10": [4.6, 6.2, 7.3], "optB88-vdW": [5.8, 7.2, 8.2], "RPBE": [3.9, 5.6, 6.8], "range": [1.9, 1.6, 1.4], "range_without_RPBE": [1.2, 1.0, 0.9]}}, "backward": {"rev-vdW-DF2_zero_point_change_to_the_top_eV": -0.03, "rev-vdW-DF2_prefactor_over_the_top_at_300_°C_per_s": "1.7e+13", "log10_rate_constant_per_s": {"rev-vdW-DF2": [-13.4, -8.7, -5.4], "r²SCAN+rVV10": [-15.2, -10.2, -6.7], "optB88-vdW": [-13.4, -8.7, -5.4], "RPBE": [-14.3, -9.5, -6.1], "range": [1.8, 1.5, 1.3], "range_without_RPBE": [1.8, 1.5, 1.3]}}, "from_the_gas": {"about": "Of an ideal gas that is trapped at every collision, and then either leaves or takes this step, on 15 sites a nm².", "collisions_per_site_and_s_at_10_Pa": [15000.0, 13000.0, 12000.0], "log10_chance_per_collision": {"rev-vdW-DF2": [0.0, 0.0, 0.0], "r²SCAN+rVV10": [0.0, 0.0, 0.0], "optB88-vdW": [0.0, 0.0, 0.0], "RPBE": [0.0, 0.0, 0.0], "range": [0.0, 0.0, 0.0], "range_without_RPBE": [0.0, 0.0, 0.0]}}}, "in_rev-vdW-DF2": {"apart": {"HCHO*": "C to 1 Al; O to 2 Al", "CH2*": "C to 2 Al", "O*": "O to 3 Al"}, "along_the_path": {"before": {"eV_against_the_top_on_the_structures_mesh": -0.73, "parting_C1–O4_Å": 1.49, "bonded": "C to 1 Al; O to 2 Al"}, "top": {"eV_against_the_top_on_the_structures_mesh": 0.0, "parting_C1–O4_Å": 2.12, "bonded": "C to 1 Al; O to 2 Al"}, "after": {"eV_against_the_top_on_the_structures_mesh": -1.72, "parting_C1–O4_Å": 2.76, "bonded": "C to 2 Al; O to 2 Al"}}, "at_the_top": {"bonds_to_the_slab_Å": {"C1–Al(s)": [1.95], "O4–Al(s)": [1.79, 1.81]}, "own_bonds_Å": {"C1–H2": 1.1, "C1–H3": 1.1}, "bader_charge_e": -2.14, "bader_charges_e": {"C1": -0.67, "H2": 0.02, "H3": 0.04, "O4": -1.52}, "work_function_eV": {"clean": 3.87, "with_it": 3.92}, "largest_move_of_a_slab_atom_Å": 0.33, "wavenumbers_cm-1": "353i 134 150 395 489 521 574 584 843 1337 2980 3060", "structure_Å": "C1 0.00 0.00 1.93; H2 0.96 -0.19 2.43; H3 -0.72 0.46 2.62; O4 0.25 1.92 1.08; Al(s) -0.47 -0.68 0.16; Al(s) -1.20 2.17 0.03; Al(s) 1.48 2.73 0.05"}}, "notes": ["No barrier was sought between the gas and its adsorbed state."], "run_times": ["a search for a fragment's poses with the learned potential PET-MAD (94 atoms): 187 s on 16 vCPUs (AMD EPYC).", "a search for a step's saddles with the learned potential PET-MAD (94 atoms): 1,478 s on 16 vCPUs (AMD EPYC).", "rev-vdW-DF2 search for a saddle and its ends in our DFT code, with the learned potential PET-MAD choosing the steps, 2 runs (94 atoms): 352 to 588 s each on 16 vCPUs (AMD EPYC).", "rev-vdW-DF2 relaxation of a slab in our DFT code (90 atoms): 31 s on 16 vCPUs (AMD EPYC).", "rev-vdW-DF2 single point on a slab in our DFT code, with a search for lower electronic states, 3 runs (90 to 94 atoms): 43 to 2,479 s each on 16 vCPUs (Intel Xeon).", "r²SCAN+rVV10 single point on a slab in our DFT code, with a search for lower electronic states, 2 runs (90 to 94 atoms): 135 to 287 s each on 16 vCPUs (AMD EPYC, Intel Xeon).", "optB88-vdW single point on a slab in our DFT code, with a search for lower electronic states, 2 runs (90 to 94 atoms): 32 to 96 s each on 16 vCPUs (AMD EPYC, Intel Xeon).", "RPBE single point on a slab in our DFT code, with a search for lower electronic states, 2 runs (90 to 94 atoms): 42 to 51 s each on 16 vCPUs (AMD EPYC, Intel Xeon).", "searches for saddles and their ends with a learned potential, and not DFT (94 atoms): 23 s on one shared H100.", "rev-vdW-DF2 force constants of an adsorbate by finite differences in our DFT code (94 atoms): 876 s on 16 vCPUs (Intel Xeon)."]}